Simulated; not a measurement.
{"series": "H in the O vacancy → the vacancy + H on a nearby anion, in a cell of charge +1, at the vacancy that O253 leaves in a stack of orthorhombic HfO₂(100) on amorphous Al₂O₃, and in stacks of the same bonding, by the share of Zr among Hf and Zr", "what_changes": "the share of Zr among Hf and Zr", "about": "These values are gathered from the members' own records, and the series may have further members that aren't given here. A pair of members is compared in the methods that have both. The methods disagree on it if two put it in opposite orders, each by more than any stated margin, and it's otherwise too close to tell if one is within that margin. Signs are counted likewise. A percentage is null where the mean size is within the margin. Agreement between methods doesn't show that they're right.", "quantities": [{"quantity": "the barrier from the start, in eV", "methods_and_checks": ["Plane-wave PAW DFT, with waves that fade out about a cutoff of 510 eV and end at 561, the one k-point (¼, ¼, ¼) and 0.01 eV of Gaussian smearing. A learned potential proposed each route, and r²SCAN and HSE06 each relaxed its ends and its elastic band, unless a member's note says otherwise. The other hybrids are single points on HSE06's path, and the other functionals on r²SCAN's. Each member has its own lowest route, so the partner atoms can differ, as well as what the series changes. A route has a start and an end. Each is this route's own local minimum, with the reactants or the products side by side, and their lowest form can lie well under it. Against 10 measured activation energies of H₂'s reaction with dangling bonds and of the H's loss, with zero-point terms, HSE06 was 0.35 eV off on average (16% of their size). That missed our marks, but beat predicting no change between like cases. The others' mean misses were: HISS 0.36 eV (17%), r²SCAN 0.39 eV (18%). At the Si and Ge of a channel, its barriers counted from H₂ in the gas were on average 0.33 eV too low (21%), and its energies to free an H atom 0.48 eV too high (18%). Some of the measured barriers count from H₂ dissolved in the oxide, which could move that first error by 0.1 eV (6%) either way. Those are all in Si, SiGe, SiC or SiO₂, and no other material's, passivant's or step's energy was checked."], "members": [{"member": "0%: a vacancy of O, with orthorhombic HfO₂", "note": "In HSE06 and r²SCAN the program warned that an end may lie above its minimum, which would make the barrier from it too low. In HSE06 and r²SCAN the path dips at least 0.06 eV under its end on that side of the top, so the barrier from that dip is higher. In r²SCAN another route's end, with the products placed otherwise, lies 0.83 eV under this one's, so the barrier from there is that much higher.", "HSE06": 3.53, "HISS": 3.79, "r²SCAN": 3.67}, {"member": "50%: a vacancy of O, with orthorhombic Hf₀.₅Zr₀.₅O₂", "HSE06": 3.52, "HISS": 3.79, "r²SCAN": 3.63}], "agreement": {"margin": 0.05, "all methods": {"on_each_member's_sign": {"agree": 2, "disagree": 0}, "on_each_pair's_order": {"agree": 0, "disagree": 0, "too_close_to_tell": 1}}, "HISS against HSE06": {"on_each_member's_sign": {"agree": 2, "disagree": 0}, "on_each_pair's_order": {"agree": 0, "disagree": 0, "too_close_to_tell": 1}, "mean_difference": 0.265, "mean_absolute_difference_as_percent_of_the_mean_size": 7.5, "mean_absolute_difference_in_changes_between_members_as_percent_of_their_mean_size": null}, "r²SCAN against HSE06": {"on_each_member's_sign": {"agree": 2, "disagree": 0}, "on_each_pair's_order": {"agree": 0, "disagree": 0, "too_close_to_tell": 1}, "mean_difference": 0.125, "mean_absolute_difference_as_percent_of_the_mean_size": 3.5, "mean_absolute_difference_in_changes_between_members_as_percent_of_their_mean_size": null}}}, {"quantity": "the reverse barrier, in eV", "methods_and_checks": ["Plane-wave PAW DFT, with waves that fade out about a cutoff of 510 eV and end at 561, the one k-point (¼, ¼, ¼) and 0.01 eV of Gaussian smearing. A learned potential proposed each route, and r²SCAN and HSE06 each relaxed its ends and its elastic band, unless a member's note says otherwise. The other hybrids are single points on HSE06's path, and the other functionals on r²SCAN's. Each member has its own lowest route, so the partner atoms can differ, as well as what the series changes. A route has a start and an end. Each is this route's own local minimum, with the reactants or the products side by side, and their lowest form can lie well under it. Against 10 measured activation energies of H₂'s reaction with dangling bonds and of the H's loss, with zero-point terms, HSE06 was 0.35 eV off on average (16% of their size). That missed our marks, but beat predicting no change between like cases. The others' mean misses were: HISS 0.36 eV (17%), r²SCAN 0.39 eV (18%). At the Si and Ge of a channel, its barriers counted from H₂ in the gas were on average 0.33 eV too low (21%), and its energies to free an H atom 0.48 eV too high (18%). Some of the measured barriers count from H₂ dissolved in the oxide, which could move that first error by 0.1 eV (6%) either way. Those are all in Si, SiGe, SiC or SiO₂, and no other material's, passivant's or step's energy was checked."], "members": [{"member": "0%: a vacancy of O, with orthorhombic HfO₂", "note": "In HSE06 and r²SCAN the program warned that an end may lie above its minimum, which would make the barrier from it too low. In HSE06 and r²SCAN the path dips at least 0.06 eV under its end on that side of the top, so the barrier from that dip is higher. In r²SCAN another route's end, with the products placed otherwise, lies 0.83 eV under this one's, so the barrier from there is that much higher.", "HSE06": 0.07, "HISS": 0.07, "r²SCAN": 0.04}, {"member": "50%: a vacancy of O, with orthorhombic Hf₀.₅Zr₀.₅O₂", "HSE06": 0.37, "HISS": 0.42, "r²SCAN": 0.35}], "agreement": {"margin": 0.05, "all methods": {"on_each_member's_sign": {"agree": 1, "disagree": 0, "too_close_to_tell": 1}, "on_each_pair's_order": {"agree": 1, "disagree": 0}}, "HISS against HSE06": {"on_each_member's_sign": {"agree": 2, "disagree": 0}, "on_each_pair's_order": {"agree": 1, "disagree": 0}, "mean_difference": 0.025, "mean_absolute_difference_as_percent_of_the_mean_size": 11.4, "mean_absolute_difference_in_changes_between_members_as_percent_of_their_mean_size": 16.7}, "r²SCAN against HSE06": {"on_each_member's_sign": {"agree": 1, "disagree": 0, "too_close_to_tell": 1}, "on_each_pair's_order": {"agree": 1, "disagree": 0}, "mean_difference": -0.025, "mean_absolute_difference_as_percent_of_the_mean_size": 11.4, "mean_absolute_difference_in_changes_between_members_as_percent_of_their_mean_size": 3.3}}}, {"quantity": "the reaction energy, in eV", "methods_and_checks": ["Plane-wave PAW DFT, with waves that fade out about a cutoff of 510 eV and end at 561, the one k-point (¼, ¼, ¼) and 0.01 eV of Gaussian smearing. A learned potential proposed each route, and r²SCAN and HSE06 each relaxed its ends and its elastic band, unless a member's note says otherwise. The other hybrids are single points on HSE06's path, and the other functionals on r²SCAN's. Each member has its own lowest route, so the partner atoms can differ, as well as what the series changes. A route has a start and an end. Each is this route's own local minimum, with the reactants or the products side by side, and their lowest form can lie well under it. Against 10 measured activation energies of H₂'s reaction with dangling bonds and of the H's loss, with zero-point terms, HSE06 was 0.35 eV off on average (16% of their size). That missed our marks, but beat predicting no change between like cases. The others' mean misses were: HISS 0.36 eV (17%), r²SCAN 0.39 eV (18%). At the Si and Ge of a channel, its barriers counted from H₂ in the gas were on average 0.33 eV too low (21%), and its energies to free an H atom 0.48 eV too high (18%). Some of the measured barriers count from H₂ dissolved in the oxide, which could move that first error by 0.1 eV (6%) either way. Those are all in Si, SiGe, SiC or SiO₂, and no other material's, passivant's or step's energy was checked."], "members": [{"member": "0%: a vacancy of O, with orthorhombic HfO₂", "note": "In HSE06 and r²SCAN the program warned that an end may lie above its minimum, which would make the barrier from it too low. In HSE06 and r²SCAN the path dips at least 0.06 eV under its end on that side of the top, so the barrier from that dip is higher. In r²SCAN another route's end, with the products placed otherwise, lies 0.83 eV under this one's, so the barrier from there is that much higher.", "HSE06": 3.46, "HISS": 3.72, "r²SCAN": 3.63}, {"member": "50%: a vacancy of O, with orthorhombic Hf₀.₅Zr₀.₅O₂", "HSE06": 3.15, "HISS": 3.37, "r²SCAN": 3.28}], "agreement": {"margin": 0.05, "all methods": {"on_each_member's_sign": {"agree": 2, "disagree": 0}, "on_each_pair's_order": {"agree": 1, "disagree": 0}}, "HISS against HSE06": {"on_each_member's_sign": {"agree": 2, "disagree": 0}, "on_each_pair's_order": {"agree": 1, "disagree": 0}, "mean_difference": 0.24, "mean_absolute_difference_as_percent_of_the_mean_size": 7.3, "mean_absolute_difference_in_changes_between_members_as_percent_of_their_mean_size": 12.9}, "r²SCAN against HSE06": {"on_each_member's_sign": {"agree": 2, "disagree": 0}, "on_each_pair's_order": {"agree": 1, "disagree": 0}, "mean_difference": 0.15, "mean_absolute_difference_as_percent_of_the_mean_size": 4.5, "mean_absolute_difference_in_changes_between_members_as_percent_of_their_mean_size": 12.9}}}]}